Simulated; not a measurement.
{"formula": "Sc4Ni2Rh", "space_group": "R-3m", "property": "Bader charges", "method": {"name": "r²SCAN, with Bader's analysis of the density", "program": "our DFT code", "known_error": "In our tests on over 100 crystals, our DFT code's and VASP's mean charges of an element differed by 0.01 e in the median, and by about 0.3 e at most, in perchlorates, where our DFT code's match a calculation with all the electrons."}, "notes": ["Sites are numbered by element in the order of the structure's list, and are given only where an element's atoms differ by 0.05 e or more.", "A Bader charge is not an oxidation state: in a salt it's usually smaller, and in an alloy it also counts how the atoms share the space.", "Our own script averages the atoms' charges, and gives any maximum of the density on a bond between two like atoms of a non-metal or metalloid to those atoms.", "Electrons between the atoms, as in an electride, count as an atom's unless the density has a maximum there."], "values": {"mean_charges_e": {"Sc": 1.44, "Ni": -1.95, "Rh": -1.86}, "charges_of_unlike_sites_e": {"Sc1": 1.4, "Sc2": 1.48}, "mean_basin_volumes_Å3": {"Sc": 12.1, "Ni": 26.1, "Rh": 23.9}}, "structure": {"cell": {"a": 4.45, "c": 21.792}, "sites": [["Sc", "6c", 0, 0, 0.1267], ["Sc", "6c", 0, 0, 0.3782], ["Ni", "6c", 0, 0, 0.2534], ["Rh", "3a", 0, 0, 0]], "relaxed_in": "r²SCAN", "starting_structure": "a calculated one from the Alexandria database"}, "ground_state": {"method": "r²SCAN", "program": "our DFT code", "energy_above_hull_meV_per_atom": 36, "magnetic_order": "none"}, "run_times": {"this_property": ["Our DFT code, r²SCAN single point with Bader charges (7 atoms, 864 k-points): 25 s on 4 vCPUs (AMD EPYC)."]}}